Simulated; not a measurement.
{"material": "amorphous Si₅₃Ca₄₇ oxynitride with 16% N", "nominal_atomic_percent": {"Ca": 19.45, "N": 9.38, "O": 49.24, "Si": 21.93}, "how_its_cells_were_made": "The learned potential PET-MAD-S 1.6 cooled 6 melts of about 103 atoms (starting temperature 3800 to 4300 K) at 83 to 95 K/ps, with its pressure corrected to DFT's, to 45% of their starting temperature, and then to 300 K in a few ps. VASP, in r²SCAN+rVV10 without spin, then relaxed each glass's atoms and volume at 0 K. Springs kept the hot anions from pairing. So fast a quench leaves more disorder than a real glass has, and the composition may really crystallise or unmix.", "cell": "Number 1 of 6. One cell's values scatter about the glass's.", "atoms_in_the_cell": {"Ca": 20, "N": 10, "O": 51, "Si": 23}, "structure": {"method": "A learned potential's quench, last relaxed in r²SCAN+rVV10 by our DFT code.", "cubic_cell_side_angstrom": 11.236, "positions_angstrom": {"Ca": [[9.23, 3.9, 1.24], [4.99, 5.93, 1.08], [4.88, 1.77, 5.27], [0.31, 8.49, 10.98], [3.0, 3.08, 11.23], [6.35, 10.4, 6.62], [11.0, 6.75, 3.46], [8.22, 2.42, 4.92], [10.06, 0.39, 1.35], [0.15, 7.39, 7.47], [3.3, 7.55, 3.45], [0.14, 2.24, 8.72], [7.55, 6.5, 7.06], [8.88, 9.67, 8.87], [2.62, 6.34, 9.68], [2.41, 4.77, 5.0], [5.58, 4.24, 7.12], [1.17, 1.58, 5.52], [6.33, 3.89, 10.34], [1.99, 9.88, 8.58]], "N": [[7.06, 4.95, 5.11], [5.5, 9.59, 8.64], [5.02, 10.06, 0.05], [7.25, 2.12, 0.98], [3.78, 0.65, 9.41], [0.03, 6.22, 0.89], [9.03, 6.97, 5.05], [5.17, 6.91, 7.61], [9.77, 4.49, 10.18], [3.58, 2.66, 7.24]], "O": [[7.45, 9.25, 4.56], [8.14, 0.2, 7.76], [4.7, 7.51, 10.29], [1.82, 5.83, 2.92], [10.03, 9.5, 5.19], [3.06, 1.13, 4.25], [7.12, 5.76, 0.13], [8.2, 8.69, 6.94], [0.39, 11.03, 3.73], [1.11, 3.83, 1.28], [2.73, 10.5, 2.46], [10.56, 2.28, 2.25], [7.17, 7.56, 9.32], [7.47, 4.71, 8.51], [7.26, 8.39, 0.55], [8.93, 5.31, 2.9], [4.66, 1.28, 2.11], [5.13, 5.78, 3.2], [0.31, 10.03, 1.33], [1.75, 0.71, 7.66], [0.34, 3.36, 6.75], [4.35, 4.2, 9.36], [1.19, 3.18, 3.93], [9.83, 5.27, 7.53], [2.01, 1.65, 1.85], [2.96, 5.28, 7.5], [7.6, 10.84, 11.02], [4.99, 3.58, 0.93], [6.83, 2.28, 6.83], [3.38, 6.83, 5.46], [9.34, 7.21, 10.62], [9.6, 4.28, 5.14], [4.15, 7.99, 1.51], [9.44, 1.33, 10.68], [8.98, 10.97, 3.3], [1.85, 3.56, 9.32], [11.08, 9.29, 8.88], [2.79, 5.5, 0.45], [6.67, 10.29, 2.23], [7.08, 1.82, 9.52], [6.21, 3.18, 3.26], [6.75, 0.5, 4.54], [10.05, 1.02, 5.39], [2.54, 8.84, 10.64], [2.48, 7.8, 7.79], [4.3, 0.14, 6.75], [4.58, 4.02, 5.08], [1.21, 8.51, 3.36], [9.12, 2.74, 8.13], [0.38, 6.53, 9.52], [0.43, 5.85, 5.72]], "Si": [[7.71, 7.13, 10.83], [3.11, 3.82, 8.33], [8.7, 8.54, 5.4], [3.4, 1.06, 7.76], [3.98, 8.66, 0.11], [5.8, 2.48, 1.81], [4.84, 10.67, 9.69], [10.54, 5.95, 10.6], [9.04, 4.33, 8.68], [7.39, 10.6, 3.63], [8.54, 5.46, 4.45], [7.79, 1.73, 8.0], [7.85, 1.27, 10.9], [1.18, 9.95, 2.69], [3.17, 0.83, 2.7], [0.85, 2.73, 2.46], [5.56, 7.92, 8.9], [1.46, 5.45, 1.39], [10.18, 10.97, 4.49], [3.57, 6.84, 7.02], [5.73, 4.63, 4.11], [10.75, 4.63, 6.25], [6.59, 9.87, 0.68]]}}, "density": {"method": "The volume that VASP's r²SCAN+rVV10 gave after the learned potential's quench.", "known_error": "It was 4% from the measured density (root mean square) in 45 oxide glasses and dense films.", "g_per_cm3": 2.81}, "thermal_conductivity": {"method": "Calculated by the harmonic theory of Allen and Feldman, in r²SCAN+rVV10 without spin, by our plane-wave PAW DFT code. That relaxed the cell's atoms again at its volume, to 0.003 eV/Å, and found its force constants by perturbation theory, at 500 eV and Γ. They were interpolated to 4×4×4 wavevectors, with the long-ranged forces of the Born charges. A mode's diffusivity sums its couplings to the others by the heat flux, and we gave that sum's delta function a Gaussian's standard deviation of 1.2 meV, which is four spacings of the lower half of the modes. The modes have Bose–Einstein statistics, and the structure is frozen at every temperature. Anharmonicity, the long free paths of sound waves, any electrons' heat and a film's interfaces are left out.", "known_error": "It usually reads low, and it failed its check on films. For about 55 bulk oxide glasses at room temperature, it gave a median 0.8 of the measured value, and 0.65 to 1.1 for eight in ten. About a quarter of those were measured as diffusivities, which we multiplied by our own heat capacities. For 19 oxide and nitride films the median was 0.8 too, but that range was 0.5 to 1.6, and it predicted the changes between one laboratory's films no better than assuming none. In–Zn and In–Ga–Zn oxides read 0.45 to 0.75, and no oxide of Hf or Zr could be checked. Other temperatures are nearly unchecked, and the cold values can be much lower still, as Si₃N₄'s was at 100 K.", "at_300_k_w_per_m_k": 0.836, "along_x_y_and_z_at_300_k_w_per_m_k": [0.824, 0.852, 0.833], "by_temperature_w_per_m_k": {"100 K": 0.437, "150 K": 0.602, "200 K": 0.709, "250 K": 0.783, "300 K": 0.836, "400 K": 0.907, "500 K": 0.949, "600 K": 0.976}}, "dielectric_response": {"method": "Perturbation theory in r²SCAN+rVV10 by our DFT code, on a shifted 2×2×2 mesh, with the ions' part from the harmonic modes at Γ. One soft mode can dominate that part in a cell.", "known_error": "These weren't themselves checked against measurements. In 356 oxide cells both constants were a median 2% above those of a method in VASP, whose static constant erred by about 25% against measured oxides. That one was 1.6 to 1.8 times too high for five of nine films with much La or Zr, and only 0.4 to 0.6 of the four highest measured constants, those of Nb₂O₅, SrTa₂O₆, LaLuO₃ and a bismuth borate.", "electronic_dielectric_constant": 2.9, "static_dielectric_constant": 8.51, "mean_born_charges_e": {"Ca": 2.35, "N": -2.13, "O": -1.88, "Si": 3.04}}, "run_times": ["r²SCAN+rVV10 relaxation, perturbation theory with a field and Allen–Feldman sums in our DFT code (104 atoms): 468 s on 16 vCPUs (AMD EPYC)."]}